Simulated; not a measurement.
{"formula": "La2IrS5", "space_group": "Pbam", "property": "orbital make-up of the electronic states", "method": {"name": "r²SCAN, with Löwdin's projections of the states", "program": "our DFT code", "known_error": "In our tests on 61 crystals, our DFT code and VASP agreed within 0.05 eV on a centre and 1 point on a share nine times in ten, but another choice of orbitals often changes a share by 10 to 60% of itself, and typically moves a centre by 0.1 eV, or by 0.3 for an early metal's d and 0.7 for a metal's p."}, "notes": ["Our DFT code projects the states on free atoms' orbitals, made orthogonal by Löwdin's method, and our own script averages over energy, so counts and shares are approximate.", "A shell's centre is the mean energy of the middle 80% of its filled states, over all its element's atoms, and its marks are the means around their 10% and 90% points. Its count includes its share of the bonds, so a formally empty shell has one too.", "Energies are from the Fermi level, and states are counted down to −12 eV, or −17 for La 5d and S 3p. A shell may have gaps between its marks, so its centre is a mean and needn't be a level. Weight in a distant band can pull a mark far out, and the centre too.", "Densities of states are of both spins, and are converged to about 5%, except beside narrow peaks and in dips. Those at the Fermi level are averaged over about 0.1 eV, so beside a steep edge they take in its tail.", "The rest of the states lies in shells that aren't named, such as most elements' outer s, or in no orbital, as between the atoms. Most metals' empty p shells aren't projected on, so their neighbours' counts and shares take in part of that weight.", "The d shell of La is wide enough to take in part of the neighbours' states, so its weight in the filled states and at the Fermi level can be too high.", "The f shell of La is empty in the free atom, so its count is mixed in from other states, and its weight in the filled states and at the Fermi level depends much on the projection.", "These states are calculated without spin–orbit coupling, which would split Ir 5d."], "caution": "The crystal's structure or ground state is in some doubt; see the notes after the results.", "values": {"filled_shells": {"La 5d": {"electrons_per_atom": 1.8, "centre_eV": null, "lower_mark_eV": null, "upper_mark_eV": -1.4}, "La 4f": {"electrons_per_atom": 0.2, "centre_eV": -1.88, "lower_mark_eV": -3.9, "upper_mark_eV": -0.5}, "Ir 5d": {"electrons_per_atom": 7.4, "centre_eV": -2.62, "lower_mark_eV": -5.0, "upper_mark_eV": -0.4}, "S 3p": {"electrons_per_atom": 4.6, "centre_eV": -2.82, "lower_mark_eV": -5.0, "upper_mark_eV": -0.8}}, "states_at_the_fermi_level_per_eV_per_atom": 0.41, "mean_states_per_eV_per_atom_in_ranges_from_the_fermi_level": {"−1.5 to 0 eV": 0.73, "−0.3 to 0 eV": 0.53, "0 to 0.3 eV": 0.36, "0 to 1.5 eV": 0.093}, "shares_at_the_fermi_level_percent": {"S 3p": 56, "Ir 5d": 36, "La 5d": 3, "La 4f": 2, "the rest": 4}, "states_at_the_fermi_level_per_eV_per_atom_of_its_element": {"La 5d": 0.05, "La 4f": 0.027, "Ir 5d": 1.18, "S 3p": 0.37}}, "structure": {"cell": {"a": 7.984, "b": 11.037, "c": 3.886}, "sites": [["La", "4g", 0.1027, 0.3275, 0], ["Ir", "2b", 0, 0, 0.5], ["S", "2d", 0, 0.5, 0.5], ["S", "4g", 0.1685, 0.0523, 0], ["S", "4h", 0.1171, 0.7994, 0.5]], "relaxed_in": "r²SCAN", "starting_structure": "a calculated one from the Open Quantum Materials Database"}, "ground_state": {"method": "r²SCAN", "program": "our DFT code", "energy_above_hull_meV_per_atom": 103, "magnetic_order": "ferromagnetic", "kind_of_order_is_decided_in_this_method": false}, "notes_on_the_results": {"notes": ["Part of La 5d lies far down, among the s bands, which pull its lower mark down to −12.4 eV, and can pull its centre too, which comes out at −4.18 eV, so neither is given as a value.", "Within 1.5 eV of the Fermi level the density of states, per eV and atom and averaged over about 0.1 eV, is highest (0.90) at −0.65 eV. Unaveraged, it is under 0.002, as in a gap or a very light band, from about +0.53 to +1.03 eV.", "The remaining notes are on the crystal's structure and ground state.", "The magnetic order is undecided, since the lowest states are too close to rank with confidence. DFT often gives a metal weak moments that the real one lacks, so this one's may not be real.", "Spin–orbit coupling takes the ground state's density of states at the Fermi level from 0.41 to 0.60 per eV per atom. So large a change may come from a sharp peak, and is then unreliable.", "Spin–orbit coupling takes the ground state's largest spin moment from 0.29 to 0.12 μB."]}, "run_times": {"this_property": ["Our DFT code, r²SCAN single point with density of states, 2 runs (16 atoms, 918-point k-mesh for the density of states, spin-polarised): 2.1 min (180 k-points) and 2.8 min (490 k-points) on 16 vCPUs (Intel Xeon)."]}}